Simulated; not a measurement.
{"formula": "Rb3LaAc2Te6", "space_group": "C2/m", "property": "electric field gradients and quadrupole couplings", "method": {"name": "r²SCAN+rVV10", "program": "dft", "known_error": "In our tests on 74 crystals, 83 quadrupole couplings of various elements lay typically 10% from the measured ones, and within 25% four times in five, though small ones can be far off."}, "notes": ["The gradients are for atoms at rest. Vzz is the tensor's principal value of largest size. A coupling is the size of eQVzz/h, for the isotope's tabulated quadrupole moment Q (Stone, IAEA, INDC(NDS)-0833, 2021). A site's number counts its element's sites in the structure's order.", "Spin–orbit coupling is left out, which can move the gradients at and beside Te. In our tests it moved some heavy elements' by next to nothing, and Bi's in Bi₂Se₃ by over half.", "We haven't compared a gradient at Ac with measurement, so the known error doesn't cover it.", "The remaining notes are on the crystal's structure and ground state.", "The gap in r²SCAN+rVV10 is typically 20 to 30% too narrow, by our tests.", "With spin–orbit coupling a gap in r²SCAN+rVV10 is usually too narrow, so it needn't be nearer the real one than the gap without."], "values": {"sites": {"Rb1": {"Vzz_1e21_V_per_m2": -2.17, "asymmetry": 0.12, "isotope": "87Rb", "quadrupole_coupling_size_MHz": 7.01, "highest_NQR_line_MHz": 3.51}, "Rb2": {"Vzz_1e21_V_per_m2": -2.1, "asymmetry": 0.02, "isotope": "87Rb", "quadrupole_coupling_size_MHz": 6.78, "highest_NQR_line_MHz": 3.39}, "La": {"Vzz_1e21_V_per_m2": 1.47, "asymmetry": 0.02, "Vzz_axis": "at 56° to its shortest bond (to Te)", "isotope": "139La", "quadrupole_coupling_size_MHz": 7.33, "highest_NQR_line_MHz": 1.57}, "Ac": {"Vzz_1e21_V_per_m2": 5.45, "asymmetry": 0.01}, "Te1": {"Vzz_1e21_V_per_m2": 1.09, "asymmetry": 0.03}, "Te2": {"Vzz_1e21_V_per_m2": 1.04, "asymmetry": 0.05}}}, "structure": {"cell": {"a": 8.319, "b": 14.409, "c": 8.876, "beta": 108.22}, "sites": [["Rb", "2a", 0, 0, 0], ["Rb", "4g", 0, 0.3316, 0], ["La", "2d", 0, 0.5, 0.5], ["Ac", "4h", 0, 0.1664, 0.5], ["Te", "4i", 0.2456, 0, 0.715], ["Te", "8j", 0.2345, 0.3369, 0.7144]], "relaxed_in": "r²SCAN+rVV10", "starting_structure": "a calculated one from the Alexandria database"}, "ground_state": {"method": "r²SCAN+rVV10", "program": "dft", "energy_above_hull_meV_per_atom": 2, "magnetic_order": "none"}, "run_times": {"this_property": ["r²SCAN+rVV10 single point with electric field gradients (12 atoms, 100 k-points): 24 s on 16 vCPUs (Intel Xeon)."]}}